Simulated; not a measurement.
{"formula": "Sr2Pd2In", "space_group": "Immm", "property": "Bader charges", "method": {"name": "r²SCAN, with Bader's analysis of the density", "program": "our DFT code", "known_error": "In our tests on over 100 crystals, our DFT code's and VASP's mean charges of an element differed by 0.01 e in the median, and by about 0.3 e at most, in perchlorates, where our DFT code's match a calculation with all the electrons."}, "notes": ["A Bader charge is not an oxidation state: in a salt it's usually smaller, and in an alloy it also counts how the atoms share the space.", "Our own script averages the atoms' charges, and gives any maximum of the density on a bond between two like atoms of a non-metal or metalloid to those atoms.", "Electrons between the atoms, as in an electride, count as an atom's unless the density has a maximum there."], "caution": "The crystal's structure or ground state is in some doubt; see the notes after the results.", "structure": {"cell": {"a": 4.541, "b": 5.983, "c": 9.499}, "sites": [["Sr", "4i", 0, 0, 0.3012], ["Pd", "4g", 0, 0.2605, 0], ["In", "2b", 0, 0.5, 0.5]], "relaxed_in": "r²SCAN", "starting_structure": "a guess, made by putting other elements into a known structure and scaling its cell"}, "values": {"mean_charges_e": {"Sr": 1.31, "Pd": -1.13, "In": -0.36}, "mean_basin_volumes_Å3": {"Sr": 20.6, "Pd": 28.9, "In": 30.2}}, "ground_state": {"method": "r²SCAN", "program": "our DFT code", "energy_above_hull_meV_per_atom": 26, "magnetic_order": "ferromagnetic", "kind_of_order_is_decided_in_this_method": false}, "notes_on_the_results": {"notes": ["The remaining notes are on the crystal's structure and ground state.", "The crystal lies 26 meV per atom above another structure of this formula, a measured one (COD 7222639) in space group C2/c.", "DFT often gives a metal weak moments that the real one lacks, so this one's may not be real."]}, "run_times": {"this_property": ["Our DFT code, r²SCAN single point with Bader charges (5 atoms, 784 k-points, spin-polarised): 85 s on 4 vCPUs (Intel Xeon)."]}}